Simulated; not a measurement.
{"material": "amorphous Si₃N₄ on monolayer WS₂", "family": "amorphous insulators on monolayer channels", "design": {"channel": "WS2", "host": "Si", "guest": "Si", "share": 0.3, "nitrogen": 1}, "what": "band alignment of amorphous Si₃N₄ and monolayer WS₂, as the mean of 16 stacks", "method": "A stack is periodic, with one perfect trigonal prismatic sheet of 12 formula units between the two faces of a film of the insulator. The film was melted and quenched alone by the learned potential PET-MAD, with every mass set to 25 u, and four hydrogens on each face, which extra anions balance (two H₂O in an oxide). Restraints kept it within 21 Å, the anions apart, and each hydrogen on an anion near its face. That potential, with D3's dispersion, laid the sheet on the film and set the stack's height. Then r²SCAN+rVV10 relaxed its atoms for up to about eight steps at Γ, and r²SCAN at one other k-point lined up the sheet and the film's middle by the potentials at their atoms. The insulator's edges are medians over 4 cells of the glass alone, which PET-MAD quenched and r²SCAN relaxed. They are from PBE0 with 1/ε∞ of exact exchange, in one snapshot of PET-MAD's zero-point and 300 K vibrations. The sheet is cut from the 2H crystal, as r²SCAN+rVV10 relaxes that. Its edges are the free sheet's in HSE06, each moved as spin–orbit coupling moves r²SCAN's. The code is our DFT code, but for the crystal, the spin–orbit shifts and the glass's ε∞, which are VASP's. The optical permittivity is from r²SCAN in VASP.", "check_against_measurements": {"summary": "This method failed its check, against 20 barriers for holes by photoemission on MoS₂ and WS₂ of one or more layers. A change of insulator was 1.31 eV off (root mean square), where 0.5 was allowed and predicting no change gives 1.28. The values were 1.0 eV off, and the worst, one each of TiO₂ and ZnO, 2.5 eV. Three changes of channel on silica were 0.95 eV off, against 0.57. Six conduction edges by internal photoemission were from 0.4 eV too low to 1.4 eV too high. These figures are from before hydrogen was tethered to the anions in the melt. The channel's gap, which the barrier for electrons subtracts, is unchecked, as are the density, the permittivity and the bonds.", "properties": {}}, "caveats": ["The barriers rest on the dipoles of the film's faces, which the potential and the assumed amount of hydrogen set, and the standard errors leave that out. The potential feels no long-range field, and nothing keeps a film unpolarised. So a stack's barriers are for the film's middle, between faces whose own can differ by 2 eV. An insulator that is grown on a sheet may meet it quite differently, and its screening of the sheet's gap isn't included.", "A stack has a gap if r²SCAN gives it over 0.3 eV at its one k-point. The others are averaged in, and the mean is unsound if they are the majority.", "By our own rule, a cell is partly crystallised if its cations' strongest Bragg peak is over half a perfect crystal's. Glassy ones have 0.15 to 0.4 of it, and some lie between.", "The hybrid's gaps of these glasses can miss those of real films by about 2 eV either way. Silica's is 9.9 eV against a measured 8.9 (Afanas'ev and Stesmans, 2000).", "The quick quench leaves defects in some films, such as molecules of water, or silicon with under four anions."], "percent_of_stacks_with_a_gap": 62.5, "channel_gap_ev": 2.09, "values": {"electron_barrier_ev": 1.307, "hole_barrier_ev": 1.258, "insulator_gap_ev": 4.655, "density_g_cm3": 2.773, "optical_permittivity": 3.871}, "standard_errors_of_sampling": {"electron_barrier_ev": 0.21, "hole_barrier_ev": 0.182, "insulator_gap_ev": 0.161, "density_g_cm3": 0.028, "optical_permittivity": 0.023}, "standard_deviation_between_stacks_ev": 0.646, "with_the_glass_edges_from": {"r2scan": {"electron_barrier_ev": 0.806, "hole_barrier_ev": 0.27}, "hse06": {"electron_barrier_ev": 1.047, "hole_barrier_ev": 0.91}, "dielectric_dependent_pbe0_at_rest": {"electron_barrier_ev": 1.434, "hole_barrier_ev": 1.356}}, "partly_crystallised_but_counted_with_the_rest": {"stacks": "0 of 16", "cells_of_the_glass": "0 of 4"}, "estimate_for_four_sheets": {"how": "No such stack was calculated. Four free sheets' edges are placed by the potentials at their outermost sheet's atoms, in the monolayer's line-up. They are from a 6×6 k-mesh, which can widen the gap by about 0.1 eV.", "electron_barrier_ev": 1.342, "hole_barrier_ev": 1.639, "channel_gap_ev": 1.674}, "definitions": "The barrier for holes is the channel's valence edge less the insulator's, and that for electrons is the insulator's conduction edge less the channel's. By our own rule, the glass's valence edge passes over one filled level for every 20 anions, which in oxides usually puts it 0.2 to 0.7 eV under the highest, and with nitrogen can put it further. Its conduction edge passes over up to as many empty levels that are spread over fewer than ten atoms.", "run_times": ["r²SCAN and HSE06 on the channel in our DFT code, 2 runs (3 to 12 atoms): 22 to 28 s each on 16 vCPUs (AMD EPYC, Intel Xeon).", "melt, quench and vibrations of the glass with PET-MAD, 6 runs (133 atoms): 1,193 to 2,616 s each on 4 vCPUs (AMD EPYC, Intel Xeon).", "r²SCAN relaxation of the glass in our DFT code, 4 runs (133 atoms): 79 to 290 s each on 16 vCPUs (AMD EPYC, Intel Xeon).", "levels of the glass in our DFT code, once with HSE06 and twice with dielectric-dependent PBE0, 4 runs (133 atoms): 159 to 554 s each on 16 vCPUs (AMD EPYC).", "r²SCAN relaxation of the glass in our DFT code, with no result, 2 runs: 426 to 489 s each on 16 vCPUs (AMD EPYC, Intel Xeon).", "melt and quench of the film with PET-MAD, 16 runs (160 atoms): 2,621 to 3,256 s each on 4 vCPUs (AMD EPYC).", "relaxation of the sheet on the film with PET-MAD and D3, 16 runs (196 atoms): 550 to 832 s each on 4 vCPUs (AMD EPYC).", "r²SCAN+rVV10 relaxation of the stack in our DFT code, 16 runs (196 atoms): 64 to 168 s each on 16 vCPUs (AMD EPYC, Intel Xeon)."]}